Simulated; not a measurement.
{"formula": "GeSiS4", "space_group": "I-4", "property": "point defect", "of": {"defect": "Ge on Si's site"}, "method": {"name": "r²SCAN supercell at one k-point, searched from several starting structures in PBEsol, corrected for its size, and set against HSE06's band edges", "program": "VASP 6.6.1, with our DFT code for the band edges and the permittivity, and pydefect 0.10.1 for the correction", "known_error": "This sort of defect wasn't checked systematically, but donors' levels deeper than 0.1 eV were 0.4 eV from measured ones on average, and anion vacancies' 0.6 eV, and localised holes were up to 0.8 eV too deep; formation energies were 0.5 eV off for Schottky and Frenkel pairs, nearly all in halides, and a like calculation of neutral oxygen vacancies was 0.8 eV off."}, "notes": ["Charges from +4 to −2 were calculated, in a supercell of 48 atoms whose images lie 11.2 Å apart. There, at one mean-value k-point, away from Γ, VASP relaxed 20 defect structures with PBEsol, and then, with r²SCAN, the best at each charge that the defect held. A relaxation stops, often at its first step in the second functional, once it is predicted to gain under 4 meV more in the first or 8 meV in the second, and that gain is counted. One that runs out of steps may have up to 50 meV left. The size correction (after Kumagai and Oba) uses a static permittivity of 7.2 to 8.6 by axis.", "The remaining notes are on the crystal's structure and ground state.", "The gap in r²SCAN is typically 20 to 30% too narrow, by our tests."], "caution": "Some of these results are doubtful; see the notes after them.", "structure": {"cell": {"a": 5.616, "c": 8.853}, "sites": [["Ge", "2a", 0, 0, 0], ["Si", "2c", 0, 0.5, 0.25], ["S", "8g", 0.223, 0.2591, 0.1288]], "relaxed_in": "r²SCAN", "starting_structure": "a calculated one from the Alexandria database"}, "values": {"host_band_gap_eV": 3.58, "stable_charges": [1, 0], "further_charges_may_be_stable": true, "transition_levels": [{"charges": "+1/0", "above_valence_band_eV": 0.07, "below_conduction_band_eV": 3.5}], "formation_energy_with_fermi_level_at_valence_band_top_eV": {"+2": 0.14, "+1": -0.06, "0": 0.02}, "formation_energy_with_fermi_level_in_mid_gap_eV": 0.02, "growth_for_these_energies": {"favours_the_defect": "most", "chemical_potentials_from_elements_at_0_K_eV": {"Ge": 0.0, "Si": -1.07}, "in_equilibrium_with": ["the phases into which the crystal would decompose, in its place", "solid GeS₂ from the Materials Project"]}, "unpaired_electrons": {"+1": 1, "0": 0}}, "ground_state": {"method": "r²SCAN", "program": "our DFT code", "energy_above_hull_meV_per_atom": 9, "magnetic_order": "none"}, "notes_on_the_results": {"notes": ["Aligned by the mean electrostatic potential, HSE06's valence-band top lies 0.46 eV below r²SCAN's, and its conduction-band bottom 0.30 eV above r²SCAN's, whose gap is 2.82 eV with the supercell's settings. Unless it is said below, a deep level stays put while those edges move, so its depth changes by that edge's shift.", "At the level (+1/0) the hole is localised on a single S (one with 2 Ge neighbours), though it is at the point of spreading. Its energy is taken from the orbital that it empties, in the distorted cell with that orbital filled, since r²SCAN would spread it out, and moves with the valence-band top from r²SCAN to HSE06.", "At a charge of 0, it has 4 S at 2.23 Å, where Si had 4 S at 2.13 Å. At a charge of −2, it has 4 S at 2.22 Å, where Si had 4 S at 2.13 Å. At a charge of +1 the defect has the localised hole. 56% of its orbital is on one S, with 14% in all on two more S nearby. The first S's 2 bonds to Ge, of 2.23 Å, lengthen by 0.09 Å.", "At a charge of +2 it or the atoms near it can rearrange, but the best such structure that was found misses being stable by 0.19 eV where it comes nearest: it has 4 S at 2.16 to 2.41 Å, where Si had 4 S at 2.13 Å, and lies 0.3 Å off the site, and one Ge atom has moved 1.2 Å away from the defect's site.", "These energies put the crystal 9 meV per atom above its competing phases of other formulas, which is within the functional's error, so it is taken as level with them, which narrows the chemical potentials' range or fixes them.", "The following capture's numbers are only for information, and aren't settled, since the energy of one of its two charges isn't. At a charge of −2 the defect can capture a hole from the valence-band top, which frees 2.94 eV. The atoms then move, by 5.2 amu^½ Å in mass-weighted distance, and give 0.64 eV to phonons, so the emission peaks at 2.30 eV. Of that relaxation, 0.05 eV is the correction for the cell's size, mostly for the ions' polarisation beyond it. The motion and its forces are only those within the cell. By the forces that set off that motion, the phonons' mean energy is 32 meV, and so the Huang–Rhys factor is 20. That makes the band 0.34 eV wide at half its height in the cold, and 0.46 eV at 300 K. The two states' parabolas cross 2.0 eV up, which is the classical barrier to capture without light. Any error in HSE06's gap passes into these energies. This capture is at the level (−1/−2), 2.94 eV above the valence-band top and 0.64 eV below the conduction-band bottom. That isn't among the levels above, since the state at a charge of −1 misses being stable by 0.19 eV where it comes nearest. In that state, with one unpaired electron and 70% of the atoms' spin on one Ge and two S, it has 4 S at 2.22 Å, where Si had 4 S at 2.13 Å.", "At a charge of −2, but for the move of the conduction-band bottom to HSE06's, electrons are bound hardly more deeply than in the perfect crystal, if at all, and may lie on the host. So that charge isn't counted. Whether a charge more negative than 0 is stable isn't known, since that turns on an energy that this method can't give.", "These numbers aren't settled, and are only for information. With the Fermi level at the valence-band top, the formation energy came out at 3.33 eV at a charge of −1 and 6.27 eV at −2. Counted from the valence-band top, the runs put the level (0/−2) at 3.13 eV.", "With the Fermi level less than 0.06 eV above the valence-band top its energy is below zero, so it would form until it had pushed the Fermi level back.", "The level (+1/0) lies so near the valence-band top that the charge +1 may not be stable. An electron that might trap itself beside it wasn't sought. Only the nearest neighbours are listed, so longer bonds may be left out. HSE06 often makes so wide a gap too narrow, by a few tenths of an eV or, in the widest, by over 2 eV, so levels may lie further from one edge or both than is given, and one just inside the true gap may be missed. The edges' error also passes into the formation energies of charged states, and of those with a shallow or localised carrier."]}, "run_times": {"this_property": ["Our DFT code, r²SCAN single point (6 atoms, 4×4×4 k-mesh): 13 s on 4 vCPUs (AMD EPYC 7571).", "Our DFT code, HSE06 single point with band energies (6 atoms, 4×4×4 k-mesh, bands at 2 k-points): 17 s on 16 vCPUs (AMD EPYC).", "Our DFT code, r²SCAN single point with band energies (6 atoms, 5×5×5 k-mesh, bands at 4 k-points): 7 s on 4 vCPUs (AMD EPYC).", "Our DFT code, r²SCAN DFPT Γ-point phonons, permittivity and Born charges with their ground state (6 atoms, 4×4×4 k-mesh, further k-points of its own for the field's response): 29 s on 4 vCPUs (Intel Xeon Platinum 8488C).", "pydefect, finite-size charge corrections, 28 runs: 1 to 3 s each on 4 vCPUs, summing to 55 s.", "Its runs, timed or not, include those on the perfect crystal, and any on an element, but not those behind its hull of competing phases."]}}